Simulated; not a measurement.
{"formula": "AgGaS2", "space_group": "I-42d", "property": "the optical frequencies, with the atoms that move in each", "method": {"name": "lattice dynamics at Γ, starting from the crystal as relaxed in BLYP", "program": "our DFT code", "run_in": "BLYP", "as_run": ["Our DFT code calculated the vibrations at Γ by perturbation theory in BLYP, for the relaxed crystal."], "in_general": "The harmonic frequencies at the zone centre of the primitive cell are calculated in the ground state's own method and magnetic order, for a metal or an insulator. They leave out the longitudinal shift, anharmonicity and the rest of the zone, so they can't show that a crystal is stable. Against 15 or more crystals' measurements, r²SCAN's and HSE06's highest frequency was typically 2 or 3% off, more if soft. Our DFT code gives the force constants, or VASP the forces on displaced atoms, from which our own scripts take them. The scripts impose the crystal's symmetry and the acoustic sum rule, and find the modes."}, "notes": ["Our DFT code calculated the vibrations at Γ by perturbation theory in BLYP, for the relaxed crystal."], "structure": {"cell": {"a": 5.901, "c": 10.838}, "sites": [["Ag", "4a", 0, 0, 0], ["Ga", "4b", 0, 0, 0.5], ["S", "8d", 0.2898, 0.25, 0.125]], "relaxed_in": "BLYP", "starting_structure": "a measured one from the Crystallography Open Database"}, "values": {"lowest_optical_vibration_at_Γ_in_cm⁻¹": 41, "highest_vibration_at_Γ_without_the_longitudinal_shift_in_cm⁻¹": 308}, "notes_on_the_results": {"notes": ["Optical vibrations at Γ in cm⁻¹, each with the element that has the largest share of its kinetic energy: 41 (×2, 85% Ag), 54 (94% Ag), 58 (50% Ag), 86 (×2, 48% Ag), 144 (×2, 68% Ga), 178 (77% Ga), 187 (79% S), 194 (×2, 87% S), 219 (100% S), 252 (100% S), 275 (×2, 58% S), 288 (82% S), 307 (100% S), 307 (×2, 85% S), 308 (83% S). In a polar crystal these are the transverse frequencies.", "Each element's frequency in cm⁻¹, if one of its atoms moved in every primitive cell, all in step, with the other atoms held, as a root mean square over sites and directions: Ag 72, Ga 178 and S 243. The root mean square of all the frequencies at Γ, with the three acoustic ones as zero, is 197 cm⁻¹."]}, "run_times": {"this_calculation": ["Our DFT code, BLYP DFPT Γ-point phonons with their ground state, 2 runs (8 atoms): 2.2 min (200 k-points) and 9.6 min (800 k-points) on 16 vCPUs (Intel Xeon)."]}}